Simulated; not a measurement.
{"formula": "V3CrMn4", "space_group": "P4/mmm", "property": "orbital make-up of the electronic states", "method": {"name": "r²SCAN, with Löwdin's projections of the states", "program": "our DFT code", "known_error": "In our tests on 61 crystals, our DFT code and VASP agreed within 0.05 eV on a centre and 1 point on a share nine times in ten, but another choice of orbitals often changes a share by 10 to 60% of itself, and typically moves a centre by 0.1 eV, or by 0.3 for an early metal's d and 0.7 for a metal's p."}, "notes": ["Our DFT code projects the states on free atoms' orbitals, made orthogonal by Löwdin's method, and our own script averages over energy, so counts and shares are approximate.", "A shell's centre is the mean energy of the middle 80% of its filled states, over all its element's atoms, and its marks are the means around their 10% and 90% points. Its count includes its share of the bonds, so a formally empty shell has one too.", "Energies are from the Fermi level, and states are counted down to −12 eV, or −17 for V 3d and Cr 3d. A shell may have gaps between its marks, so its centre is a mean and needn't be a level. Weight in a distant band can pull a mark far out, and the centre too.", "Densities of states are of both spins, and are converged to about 5%, except beside narrow peaks and in dips. Those at the Fermi level are averaged over about 0.1 eV, so beside a steep edge they take in its tail.", "The rest of the states lies in shells that aren't named, such as most elements' outer s, or in no orbital, as between the atoms. Most metals' empty p shells aren't projected on, so their neighbours' counts and shares take in part of that weight.", "The remaining notes are on the crystal's structure and ground state.", "r²SCAN can give a metal moments that are too large, or that the real one lacks, and can choose the wrong order.", "r²SCAN's large moments on V or Mn made several metals' volumes over 5% too large in our tests."], "values": {"filled_shells": {"V 3d": {"electrons_per_atom": 3.9, "centre_eV": -1.86, "lower_mark_eV": -3.6, "upper_mark_eV": -0.5}, "Cr 3d": {"electrons_per_atom": 5.0, "centre_eV": -2.72, "lower_mark_eV": -4.1, "upper_mark_eV": -1.3}, "Mn 3d": {"electrons_per_atom": 5.7, "centre_eV": -2.68, "lower_mark_eV": -3.9, "upper_mark_eV": -1.2}}, "states_at_the_fermi_level_per_eV_per_atom": 0.47, "mean_states_per_eV_per_atom_in_ranges_from_the_fermi_level": {"−1.5 to 0 eV": 0.89, "−0.3 to 0 eV": 0.55, "0 to 0.3 eV": 0.39, "0 to 1.5 eV": 0.83}, "shares_at_the_fermi_level_percent": {"V 3d": 40, "Mn 3d": 28, "Cr 3d": 10, "the rest": 23}, "states_at_the_fermi_level_per_eV_per_atom_of_its_element": {"V 3d": 0.49, "Cr 3d": 0.37, "Mn 3d": 0.26}}, "structure": {"cell": {"a": 3.001, "c": 12.053}, "sites": [["V", "1a", 0, 0, 0], ["V", "2g", 0, 0, 0.2496], ["Cr", "1b", 0, 0, 0.5], ["Mn", "2h", 0.5, 0.5, 0.1239], ["Mn", "2h", 0.5, 0.5, 0.3713]], "relaxed_in": "r²SCAN", "starting_structure": "a calculated one from the Alexandria database"}, "ground_state": {"method": "r²SCAN", "program": "our DFT code", "energy_above_hull_meV_per_atom": 0, "magnetic_order": "ferrimagnetic"}, "notes_on_the_results": {"notes": ["Within 1.5 eV of the Fermi level the density of states, per eV and atom and averaged over about 0.1 eV, is highest (1.69) at the upper end of that range. Within 1.5 eV of the Fermi level it is lowest (0.38) at +0.15 eV."]}, "run_times": {"this_property": ["Our DFT code, r²SCAN single point with density of states (8 atoms, 432 k-points, 2,904-point k-mesh for the density of states, spin-polarised): 28 s on 16 vCPUs (AMD EPYC)."]}}